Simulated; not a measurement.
{"material": "amorphous SiO₂/largely crystalline HfO₂ with an oxide layer of 50% Gd and 50% Tm", "family": "dipole layers between amorphous silica and largely crystalline hafnia", "design": {"dopant": "Tm", "codopant": "Gd", "share": 50}, "added_cations_1e14_per_cm2": {"Gd": 3.63, "Tm": 3.63}, "method": "Learned potentials made this structure. NEP89 quenched the two films, and PET-MAD relaxed them, and then, with every mass set to 25 u, melted the middle of the stack at 5000 K, held it at 3200 K for 4.5 ps, cooled it to 1400 K in 9 ps and then to 100 K, and relaxed it. r²SCAN in VASP at 420 eV (PAW, Γ point, dipole correction) then relaxed it for up to 12 steps, towards 0.12 eV/Å. Atoms tagged 0 stayed where the potentials put them, and those tagged 2 moved as one body. A threshold shift is the vacuum step of a blank, which is the same stack with a layer of HfO₂, less this stack's. The learned potential is poor for open 4f shells, so it melted Y in place of Gd, and only the DFT relaxation tells the two apart. There Gd is trivalent, with its 4f electrons held in the core, so their levels are left out of the gap. The learned potential is poor for open 4f shells, so it melted Lu in place of Tm, and only the DFT relaxation tells the two apart. There Tm is trivalent, with its 4f electrons held in the core, so their levels are left out of the gap. Our DFT code has no PAW file of Eu, Gd or Yb with 4f in the core, so VASP calculated these cells. The undoped ones are our DFT code's.", "check_against_measurements": "This method missed its check: for six elements, differences between mean shifts were 0.32 V off, where 0.25 was allowed and predicting no change gives 0.44. That supports a large change's direction, and not its size. The other quantities are unchecked. Measured with Gd alone, in other stacks: about −0.35 V from a cap of unknown dose, though +0.11 V without the gate's silicon overlayer (Caraveo-Frescas et al., Applied Physics Letters, 2012). No measured shift was compared for Tm.", "limits": "There is no silicon channel, gate metal or fixed charge, and the layer was put at the interface by hand. The potentials have no explicit long-range electrostatics. PET-MAD's energies favour large dipoles more than r²SCAN's do, so it probably exaggerates differences between layers. The slab's free faces can set its gap. The melt's height is fixed by an assumed volume for each oxide, which the added thickness mostly repeats.", "note": "This is one small glass. Its step scatters from glass to glass by 0.6 to 1.2 V, depending on the layer, so only the mean of many is a prediction. A state's shares are of its weight inside VASP's PAW spheres, and another division would give other shares.", "caution": "Some of these results are doubtful; see the notes after them.", "zero_of_the_shifts": "The blank only adds HfO₂ to HfO₂, which should shift nothing, yet its vacuum step lies 0.26 ± 0.05 V from that of the stack with no layer, for an unknown cause. So the zero of these shifts is unsure by about that much, and those from the blank were mostly more negative than the measured ones.", "threshold_shift_of_all_cells_V": {"mean": -0.281, "standard_error": 0.082, "cells": 128, "mean_from_the_stack_with_no_layer": -0.016}, "r2SCAN": {"vacuum_step_hafnia_less_silica_eV": -0.681, "slab_gap_eV": 4.277, "highest_filled_state_shares": {"O": 0.92, "Si": 0.0, "Hf": 0.04, "Gd": 0.01, "Tm": 0.03}, "lowest_empty_state_shares": {"O": 0.14, "Si": 0.0, "Hf": 0.86, "Gd": 0.0, "Tm": 0.0}, "threshold_shift_V": -0.863, "largest_force_left_eV_per_angstrom": 0.184, "dopants": {"Gd": {"effective_coordination_number": 4.79, "oxygen_bond_angstrom": 2.262, "share_of_its_oxygens_on_Si": 0.61, "share_of_its_oxygens_on_Hf": 0.39}, "Tm": {"effective_coordination_number": 5.41, "oxygen_bond_angstrom": 2.21, "share_of_its_oxygens_on_Si": 0.52, "share_of_its_oxygens_on_Hf": 0.57}}, "Si_O_Si_bridges": 39, "oxygens_on_one_Si": 18, "O_O_bonds": 0}, "structure_from_the_learned_potentials": {"cell_angstrom": [10.5, 10.5, 29.0], "elements": "O Si Si Si O O O Si O O O O O O O Si O O Si Si O O Si O O Si O O Si O Si O Si O Si O O O Si O O O O O Si Si O O O Si O O O O Si O O Si O O O O O Si O Si O Si Si Si O O O O O Hf O Hf O O Hf Hf Hf Hf Hf O O O Hf O O O O Hf O Hf O O O O O O O O O O O O O Hf O Hf Hf O Hf Hf O O O O Hf Hf O O O Hf O O Hf O Hf Hf Hf O O O Hf O O O O Hf O O O O O O Gd Gd O O O Tm Gd Tm O Gd Tm O O O Tm O", "tags": "11101010011010101100010010001110100001111110111101101010100001010011101011112111111121212122222122121222122212212221111121112221112222112212212111111111111111111111", "positions_angstrom": [[8.579, 6.518, 13.22], [8.871, 1.753, 11.19], [1.262, 9.344, 13.43], [6.634, 8.382, 7.387], [7.294, 1.476, 11.489], [3.826, 2.789, 8.702], [9.463, 0.244, 11.236], [9.465, 2.589, 8.155], [0.504, 2.255, 7.691], [2.832, 3.724, 14.077], [0.162, 8.894, 10.145], [0.215, 10.23, 7.648], [5.734, 9.68, 11.28], [9.564, 5.928, 5.967], [9.635, 2.5, 12.387], [0.152, 10.073, 6.013], [1.989, 5.476, 12.43], [7.28, 5.409, 11.206], [8.408, 1.641, 5.718], [4.251, 2.934, 7.162], [5.741, 6.997, 7.389], [6.39, 8.107, 17.876], [5.97, 5.375, 7.31], [7.142, 5.053, 6.246], [5.603, 7.051, 10.133], [5.689, 0.572, 5.98], [8.088, 7.968, 6.844], [10.138, 7.206, 8.278], [0.456, 10.281, 10.858], [2.61, 3.082, 11.157], [6.024, 5.439, 10.193], [8.391, 1.663, 7.353], [3.946, 2.997, 10.322], [6.766, 9.087, 8.829], [2.854, 0.858, 6.026], [1.548, 0.157, 5.354], [4.211, 0.313, 5.31], [1.189, 0.818, 9.857], [0.162, 7.331, 9.803], [4.816, 1.984, 15.803], [4.795, 4.473, 10.765], [7.716, 8.042, 11.197], [3.595, 7.422, 12.18], [4.683, 4.481, 6.863], [0.246, 3.36, 16.369], [6.313, 9.172, 16.592], [1.187, 10.138, 16.98], [9.172, 2.415, 9.74], [3.076, 2.492, 6.101], [5.734, 2.119, 14.452], [1.671, 6.909, 10.257], [6.43, 4.784, 8.745], [9.688, 6.426, 10.744], [9.149, 4.119, 7.758], [6.433, 8.478, 10.323], [2.651, 0.53, 7.636], [1.043, 7.89, 12.734], [9.586, 7.378, 6.744], [9.504, 0.503, 5.319], [8.792, 3.213, 5.319], [6.974, 1.133, 5.129], [4.854, 1.716, 10.764], [6.045, 9.573, 6.474], [5.824, 0.842, 11.687], [5.433, 1.809, 7.016], [8.686, 4.574, 6.264], [1.446, 10.34, 12.139], [8.354, 6.588, 11.654], [2.079, 6.963, 11.862], [1.196, 0.878, 8.27], [1.446, 2.264, 16.539], [10.424, 8.464, 5.847], [8.25, 10.308, 19.58], [9.08, 0.489, 16.437], [1.803, 10.492, 19.945], [10.103, 3.83, 19.698], [10.214, 1.214, 22.056], [5.077, 1.332, 18.383], [5.087, 4.955, 19.9], [8.524, 2.555, 20.116], [6.682, 9.084, 19.758], [1.724, 1.167, 18.247], [10.41, 9.515, 19.832], [8.726, 6.541, 18.532], [6.714, 4.993, 23.444], [0.053, 5.59, 18.674], [4.966, 8.945, 23.809], [5.037, 2.462, 20.183], [4.966, 7.577, 22.338], [3.659, 5.478, 16.844], [3.21, 3.742, 21.858], [6.714, 6.461, 22.05], [10.218, 3.742, 21.861], [10.214, 4.991, 23.447], [3.212, 1.213, 22.053], [8.447, 1.259, 18.142], [4.961, 3.696, 23.809], [1.467, 8.942, 23.81], [8.21, 7.72, 20.19], [10.213, 6.461, 22.054], [4.941, 7.796, 20.196], [1.466, 3.695, 23.821], [1.463, 0.884, 23.871], [8.464, 0.888, 23.87], [5.074, 10.35, 19.794], [8.46, 6.14, 23.868], [6.721, 3.74, 21.861], [4.965, 0.886, 23.863], [6.759, 2.523, 18.195], [4.965, 2.327, 22.337], [6.722, 8.99, 21.855], [2.766, 9.124, 16.411], [1.464, 7.576, 22.336], [1.463, 6.138, 23.868], [8.465, 7.578, 22.336], [1.772, 6.207, 17.575], [10.166, 3.134, 14.888], [9.9, 8.349, 18.336], [5.342, 0.834, 13.257], [9.721, 3.155, 17.66], [10.214, 10.238, 23.441], [3.25, 9.076, 19.746], [1.462, 8.041, 20.23], [7.384, 8.714, 15.461], [3.216, 6.462, 22.054], [6.716, 10.242, 23.44], [10.216, 8.991, 21.854], [8.527, 5.059, 20.026], [6.83, 3.984, 19.659], [8.912, 6.729, 16.506], [1.463, 2.329, 22.345], [8.466, 2.331, 22.343], [3.213, 10.238, 23.44], [8.469, 3.696, 23.82], [3.205, 7.906, 18.032], [2.659, 5.531, 19.248], [3.213, 4.99, 23.445], [6.718, 1.212, 22.05], [10.324, 0.884, 18.883], [4.966, 6.138, 23.871], [8.468, 8.945, 23.811], [3.376, 3.843, 19.836], [3.213, 8.99, 21.853], [3.429, 2.601, 18.19], [3.468, 0.012, 17.894], [6.921, 5.473, 18.132], [2.672, 9.352, 14.283], [1.141, 4.704, 16.403], [9.87, 8.821, 16.208], [4.749, 8.68, 13.549], [5.533, 3.584, 13.783], [1.455, 2.862, 20.018], [4.853, 9.094, 15.842], [3.261, 3.518, 16.078], [1.181, 3.546, 12.762], [9.206, 1.295, 14.448], [5.42, 6.682, 14.046], [7.424, 6.439, 14.977], [4.201, 5.08, 13.082], [6.536, 0.062, 17.448], [10.475, 9.857, 14.249], [7.274, 1.79, 14.68], [4.919, 6.407, 18.39], [1.396, 7.657, 16.168]]}, "structure_after_r2SCAN": {"cell_angstrom": [10.5, 10.5, 29.0], "elements": "O Si Si Si O O O Si O O O O O O O Si O O Si Si O O Si O O Si O O Si O Si O Si O Si O O O Si O O O O O Si Si O O O Si O O O O Si O O Si O O O O O Si O Si O Si Si Si O O O O O Hf O Hf O O Hf Hf Hf Hf Hf O O O Hf O O O O Hf O Hf O O O O O O O O O O O O O Hf O Hf Hf O Hf Hf O O O O Hf Hf O O O Hf O O Hf O Hf Hf Hf O O O Hf O O O O Hf O O O O O O Gd Gd O O O Tm Gd Tm O Gd Tm O O O Tm O", "tags": "11101010011010101100010010001110100001111110111101101010100001010011101011112111111121212122222122121222122212212221111121112221112222112212212111111111111111111111", "positions_angstrom": [[8.642, 6.29, 13.214], [8.9, 1.557, 11.118], [1.468, 9.142, 13.308], [6.634, 8.382, 7.387], [7.313, 1.274, 11.315], [3.826, 2.789, 8.702], [9.53, 0.047, 11.091], [9.465, 2.589, 8.155], [0.504, 2.255, 7.691], [2.945, 3.252, 13.946], [0.511, 8.784, 10.068], [0.215, 10.23, 7.648], [5.664, 9.606, 11.196], [9.564, 5.928, 5.967], [9.636, 2.241, 12.357], [0.152, 10.073, 6.013], [2.11, 5.306, 12.572], [7.276, 5.347, 11.2], [8.408, 1.641, 5.718], [4.251, 2.934, 7.162], [5.741, 6.997, 7.389], [6.595, 7.58, 17.66], [5.97, 5.375, 7.31], [7.142, 5.053, 6.246], [5.624, 6.997, 10.076], [5.689, 0.572, 5.98], [8.088, 7.968, 6.844], [10.138, 7.206, 8.278], [0.582, 10.185, 10.809], [2.572, 3.047, 11.068], [6.018, 5.393, 10.201], [8.391, 1.663, 7.353], [3.938, 2.947, 10.31], [6.766, 9.087, 8.829], [2.854, 0.858, 6.026], [1.548, 0.157, 5.354], [4.211, 0.313, 5.31], [1.232, 0.813, 9.851], [0.232, 7.225, 9.786], [5.071, 1.448, 15.83], [4.829, 4.383, 10.785], [7.611, 7.98, 11.327], [3.709, 7.194, 12.025], [4.683, 4.481, 6.863], [0.509, 2.885, 16.257], [6.532, 8.683, 16.417], [1.41, 9.613, 16.84], [9.201, 2.347, 9.727], [3.076, 2.492, 6.101], [5.927, 1.788, 14.477], [1.655, 6.545, 10.233], [6.43, 4.784, 8.745], [9.622, 6.479, 10.704], [9.149, 4.119, 7.758], [6.426, 8.423, 10.302], [2.651, 0.53, 7.636], [1.179, 7.727, 12.574], [9.586, 7.378, 6.744], [9.504, 0.503, 5.319], [8.792, 3.213, 5.319], [6.974, 1.133, 5.129], [4.832, 1.673, 10.783], [6.045, 9.573, 6.474], [5.824, 0.742, 11.62], [5.433, 1.809, 7.016], [8.686, 4.574, 6.264], [1.562, 10.248, 12.097], [8.338, 6.521, 11.681], [2.189, 6.707, 11.799], [1.196, 0.878, 8.27], [1.676, 1.748, 16.356], [10.424, 8.464, 5.847], [8.53, 9.737, 19.388], [9.287, 0.02, 16.292], [2.066, 9.958, 19.746], [10.379, 3.317, 19.513], [10.488, 0.666, 21.817], [5.327, 0.828, 18.138], [5.363, 4.399, 19.688], [8.798, 2.027, 19.918], [6.936, 8.551, 19.54], [1.968, 0.656, 18.065], [10.702, 8.974, 19.613], [9.007, 5.998, 18.352], [6.988, 4.445, 23.206], [0.345, 5.083, 18.531], [5.239, 8.397, 23.57], [5.28, 1.918, 19.958], [5.239, 7.029, 22.1], [3.922, 5.076, 16.532], [3.484, 3.195, 21.62], [6.988, 5.913, 21.811], [10.491, 3.194, 21.623], [10.487, 4.444, 23.209], [3.486, 0.666, 21.815], [8.708, 0.734, 18.02], [5.235, 3.148, 23.571], [1.74, 8.394, 23.572], [8.45, 7.167, 19.961], [10.487, 5.914, 21.816], [5.204, 7.269, 19.982], [1.74, 3.147, 23.583], [1.737, 0.337, 23.632], [8.738, 0.34, 23.631], [5.347, 9.812, 19.555], [8.734, 5.592, 23.63], [6.995, 3.193, 21.623], [5.239, 0.338, 23.624], [7.029, 1.994, 18.017], [5.238, 1.779, 22.099], [6.995, 8.442, 21.617], [2.987, 8.648, 16.238], [1.737, 7.029, 22.097], [1.737, 5.59, 23.63], [8.738, 7.031, 22.098], [2.01, 5.771, 17.41], [10.355, 2.752, 14.797], [10.187, 7.786, 18.135], [5.449, 0.709, 13.208], [9.975, 2.667, 17.526], [10.488, 9.691, 23.203], [3.537, 8.584, 19.534], [1.744, 7.496, 19.99], [7.593, 8.229, 15.29], [3.49, 5.914, 21.815], [6.99, 9.694, 23.202], [10.49, 8.443, 21.616], [8.79, 4.518, 19.811], [7.1, 3.457, 19.445], [9.14, 6.193, 16.344], [1.737, 1.782, 22.106], [8.74, 1.783, 22.104], [3.487, 9.69, 23.202], [8.743, 3.148, 23.581], [3.443, 7.418, 17.834], [3.008, 4.985, 18.95], [3.487, 4.443, 23.207], [6.992, 0.665, 21.812], [10.584, 0.36, 18.716], [5.24, 5.591, 23.633], [8.741, 8.397, 23.573], [3.657, 3.302, 19.623], [3.487, 8.442, 21.615], [3.666, 2.095, 17.991], [3.704, -0.482, 17.713], [7.183, 4.94, 17.908], [2.877, 9.084, 14.141], [1.431, 4.208, 16.308], [10.063, 8.293, 15.981], [4.976, 8.362, 13.405], [5.606, 3.353, 14.103], [1.724, 2.337, 19.802], [5.063, 8.685, 15.688], [3.52, 3.065, 15.928], [1.19, 3.347, 12.763], [9.404, 0.904, 14.357], [5.547, 6.352, 13.915], [7.493, 5.857, 14.978], [4.257, 4.794, 13.137], [6.798, -0.46, 17.299], [10.668, 9.558, 14.141], [7.478, 1.489, 14.563], [5.144, 5.876, 18.193], [1.664, 7.165, 15.932]]}, "notes_on_the_results": {"known_limit": "Where our DFT code holds a lanthanide's 4f shell in the core, it uses pslibrary's PAW files with an added f projector. That projector was set by agreement with VASP, so a repeat in VASP isn't wholly independent. "}, "run_times": ["melt and quench of 2 cells with the learned potential PET-MAD, 64 runs (164 atoms): 3,252 to 5,712 s each on 4 vCPUs (AMD EPYC, Intel Xeon).", "r²SCAN relaxation in VASP, 128 runs (164 atoms): 1,380 to 11,804 s each on 16 vCPUs (AMD EPYC, Intel Xeon).", "HSE06 single point in VASP, 4 runs (164 atoms): 1,364 to 2,276 s each on 16 vCPUs (AMD EPYC)."]}